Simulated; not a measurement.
{"material": "Ti₅Ge₃ on CdSe(0001)", "family": "semiconductors under one contact", "design": {"semiconductor": "CdSe", "face": "(0001)", "contact": "Ti5Ge3"}, "name": "Ti₅Ge₃ on CdSe(0001)", "semiconductor": "CdSe", "semiconductor_face": "(0001)", "contact": "Ti5Ge3", "contact_structure": "Mn₅Si₃ type", "contact_space_group": "P6_3/mcm", "spin": "none, so any magnetic order is left out", "terminating_element": null, "segregated_element": null, "method": "Periodic cells of alternating semiconductor and contact, each with two interfaces and its own orientation of the contact, which takes the strain. The learned potential PET-MAD chose each cell's endings and arrangement. Our DFT code then relaxed all but the semiconductor's middle in r²SCAN (PAW, 480 eV). A barrier joins r²SCAN's Fermi level to the bulk's HSE06 band edges through the electrostatic potential in that middle, with spin–orbit coupling in the valence edge. It is the named face's, and the interface energy is the mean of that face's and the opposite one's. The interface energy is against the bulk semiconductor and the strained contact, whose strain energy is the learned potential's, at the chemical potentials given, which are in the middle of any range that is left free, and against the pure element for any added atoms. That with no reservoir has each cell at the potentials that favour it least, of those that the two crystals allow. A relaxation has settled once its forces are under 0.12 eV/Å and the next step promises under 0.03 eV, or once they are under 0.35 eV/Å and two steps have gained under 0.03 eV.", "check_against_measurements": {"summary": "The calculated electron barriers were compared with 84 published values, for cleanly laid metals and a few silicides on 16 semiconductors, and their difference between two semiconductors under one contact was 0.42 eV off (root mean square), or 0.38 eV without two partly finished cases. Diamond, SiC, GaN and ZnO were then set aside, as their barriers had been 0.6 to 1.2 eV off in separate checks of changing the contact, and on the other eleven it was 0.30 eV off, against 0.58 eV for predicting none, with barriers that were 0.16 eV too low on average, and nearly 0.4 eV on ZnS, ZnTe and CdTe. The difference between two contacts on one III–V crystal was worse than predicting none, and so was that between two nitrides or other such compounds on Si or Ge. On Ge, counting a later comparison, six of the seven contacts that were calculated under 0.35 eV measure 0.49 to 0.60. The ordered alloys, InAs, GaSb, AlSb, AlP, BP, BAs, BeTe, CdSe, the polar faces of CdS, compound contacts on any of these but Si and Ge, hole barriers, interface energies and the effect of changing the face are unchecked.", "properties": {"electron barrier": {"bar": "missed, with an error in a change of 0.42 eV, against a bar of 0.40 and 1.50 for predicting no change, once two partly finished cases are counted", "least_change_taken_as_resolved": "0.45 eV"}}, "failed": {"a barrier's change between two contacts on one III–V crystal": "an error in a change of 0.22 eV, against a bar of 0.40 and 0.17 for predicting no change", "a barrier's change between two nitrides or other such compounds on Si or Ge": "an error in a change of 0.36 eV, against a bar of 0.40 and 0.26 for predicting no change"}}, "notes": ["on this polar face the barrier is rough, as the potential's slope in the semiconductor's middle is followed in a straight line to the face", "every interface is clean and at 0 K; the search lets the outer 3 to 4 Å of each crystal mix, which for a reactive metal can take up most or all of the contact, as that may be only 11 Å thick", "the search is short and can miss the lowest arrangement, and the barriers have no image lowering or band bending", "the k-mesh is shifted to leave out the zone's centre, so states at a band's very edge aren't sampled; a negative barrier means that the Fermi level lies in the band, and its size is rough", "VASP supplied the band edges' small steps from the k-mesh to the true extrema, and the spin–orbit shift", "the search could add or remove outer atoms, so the element that meets the contact needn't be the one that usually ends this face"], "caution": "Some of these results are doubtful; see the notes after them.", "electron_barrier_eV": -0.69, "hole_barrier_eV": 2.11, "hse06_band_gap_eV": 1.41, "interface_energy_J_per_m2": -0.15, "interface_energy_with_no_reservoir_J_per_m2": 0.78, "values_are": "means over the cells", "cells_without_a_result": 0, "barrier_standard_error_eV": 0.14, "barrier_standard_error_is": "from the 0.14 eV by which such a contact's cells usually scatter", "chemical_potentials_against_the_elements_eV": {"Cd": -0.76, "Se": -0.76, "Ti": -0.61, "Ge": -1.01}, "cells": [{"contact_face": "(0001)", "contact_strains_percent": [-0.3, -0.3], "area_angstrom2": 49.1, "formula": "Cd20Ge18Se25Ti33", "electron_barrier_eV": -0.69, "hole_barrier_eV": 2.11, "interface_energy_J_per_m2": -0.15, "rough_electron_barrier_at_the_opposite_face_eV": -0.04, "k_mesh": [4, 4, 1], "largest_force_eV_per_angstrom": 0.084, "relaxation_settled": true, "thickest_mixed_layer_angstrom": 0.9, "contact_atoms": 51, "contact_atoms_over_3.6_angstrom_from_the_semiconductors": 34, "structure_from_the_learned_potential": {"lattice_angstrom": [[0.0, 7.528, 0.0], [-6.519, -3.764, 0.0], [2.133, 1.684, 43.214]], "species": ["Ti", "Ti", "Ge", "Ge", "Ge", "Ti", "Ti", "Ti", "Ti", "Ti", "Cd", "Se", "Se", "Se", "Cd", "Se", "Se", "Se", "Cd", "Cd", "Cd", "Se", "Se", "Se", "Cd", "Cd", "Cd", "Se", "Se", "Se", "Cd", "Cd", "Cd", "Se", "Se", "Se", "Cd", "Cd", "Cd", "Se", "Se", "Se", "Cd", "Cd", "Cd", "Se", "Se", "Se", "Cd", "Cd", "Cd", "Se", "Se", "Se", "Ti", "Se", "Ti", "Ti", "Ti", "Ti", "Ti", "Ge", "Ge", "Ge", "Ti", "Ti", "Ge", "Ge", "Ti", "Ge", "Ti", "Ti", "Ti", "Ti", "Ge", "Ge", "Ge", "Ti", "Ti", "Ti", "Ti", "Ti", "Ge", "Ge", "Ti", "Ge", "Ti", "Ti", "Ti", "Ti", "Ge", "Ge", "Ge", "Ti", "Ti", "Ti"], "cartesian_positions_angstrom": [[-2.188, 3.363, -16.837], [-6.539, 3.359, -16.838], [-1.841, 5.664, -15.663], [-0.366, 1.899, -15.667], [-4.364, 2.512, -15.657], [-4.362, 5.267, -15.619], [-2.724, 0.535, -15.623], [-6.004, 0.534, -15.626], [-2.146, 3.336, -14.138], [-6.582, 3.338, -14.137], [-4.361, -0.292, -13.357], [-4.362, 4.268, -13.134], [-0.271, 4.758, -13.066], [-1.936, 0.994, -13.064], [-4.337, 5.0, -10.596], [-6.469, -3.727, -9.412], [-2.226, 3.798, -9.401], [-4.343, -0.054, -9.552], [-6.512, -1.228, -8.401], [-2.166, 6.302, -8.402], [-4.351, 2.512, -8.383], [-6.519, -1.255, -5.757], [-2.173, 6.273, -5.757], [-4.346, 2.509, -5.757], [-4.346, 0.0, -4.877], [0.0, 0.0, -4.877], [-2.173, 3.764, -4.877], [-4.346, 0.0, -2.212], [0.0, 0.0, -2.212], [-2.173, 3.764, -2.212], [-6.519, -1.255, -1.332], [-2.173, 6.273, -1.332], [-4.346, 2.509, -1.332], [-6.519, -1.255, 1.332], [-2.173, 6.273, 1.332], [-4.346, 2.509, 1.332], [-4.346, 0.0, 2.212], [0.0, 0.0, 2.212], [-2.173, 3.764, 2.212], [-4.346, 0.0, 4.877], [0.0, 0.0, 4.877], [-2.173, 3.764, 4.877], [-6.519, -1.255, 5.757], [-2.173, 6.273, 5.757], [-4.346, 2.509, 5.757], [-6.511, -1.247, 8.435], [-2.18, 6.258, 8.436], [-4.339, 2.501, 8.505], [-0.05, 0.025, 9.232], [-2.137, 3.749, 9.273], [-4.32, -0.03, 9.278], [-6.16, 3.557, 11.878], [-2.319, 4.376, 11.908], [-4.947, -0.18, 11.914], [-3.989, 2.301, 12.114], [-2.094, 1.213, 12.95], [-4.435, -2.445, 13.161], [-0.101, 5.067, 13.162], [-2.245, 3.257, 14.473], [-3.936, 0.321, 14.476], [-0.555, 0.324, 14.583], [-4.787, 2.765, 14.604], [-6.239, -0.985, 14.671], [-2.264, 5.9, 14.67], [-4.431, -2.472, 15.843], [-0.072, 5.078, 15.845], [-6.217, 3.592, 17.192], [-2.246, 4.245, 17.148], [-0.628, 2.236, 17.195], [-4.799, -0.178, 17.15], [-3.862, 2.23, 17.137], [-2.248, -0.568, 17.197], [-4.405, -2.462, 18.475], [-0.07, 5.05, 18.475], [-4.779, 2.76, 19.769], [-6.209, -1.005, 19.787], [-2.236, 5.877, 19.791], [-0.611, 0.351, 19.798], [-2.235, 3.167, 19.783], [-3.856, 0.354, 19.784], [-4.408, -2.48, 21.093], [-0.057, 5.055, 21.093], [-6.208, 3.582, 22.4], [-2.232, 4.226, 22.396], [-0.606, 2.228, 22.402], [-4.775, -0.184, 22.395], [-3.857, 2.224, 22.396], [-2.232, -0.594, 22.404], [-4.402, -2.478, 23.715], [-0.059, 5.049, 23.716], [-4.787, 2.759, 25.025], [-6.194, -1.006, 25.028], [-2.232, 5.859, 25.031], [-0.616, 0.35, 24.998], [-2.23, 3.154, 24.995], [-3.848, 0.35, 24.992]]}, "structure_relaxed_in_r2scan": {"lattice_angstrom": [[0.0, 7.528, 0.0], [-6.519, -3.764, 0.0], [2.133, 1.697, 43.215]], "species": ["Ti", "Ti", "Ge", "Ge", "Ge", "Ti", "Ti", "Ti", "Ti", "Ti", "Cd", "Se", "Se", "Se", "Cd", "Se", "Se", "Se", "Cd", "Cd", "Cd", "Se", "Se", "Se", "Cd", "Cd", "Cd", "Se", "Se", "Se", "Cd", "Cd", "Cd", "Se", "Se", "Se", "Cd", "Cd", "Cd", "Se", "Se", "Se", "Cd", "Cd", "Cd", "Se", "Se", "Se", "Cd", "Cd", "Cd", "Se", "Se", "Se", "Ti", "Se", "Ti", "Ti", "Ti", "Ti", "Ti", "Ge", "Ge", "Ge", "Ti", "Ti", "Ge", "Ge", "Ti", "Ge", "Ti", "Ti", "Ti", "Ti", "Ge", "Ge", "Ge", "Ti", "Ti", "Ti", "Ti", "Ti", "Ge", "Ge", "Ti", "Ge", "Ti", "Ti", "Ti", "Ti", "Ge", "Ge", "Ge", "Ti", "Ti", "Ti"], "cartesian_positions_angstrom": [[-2.194, 3.347, -16.86], [-6.53, 3.355, -16.861], [-1.844, 5.66, -15.702], [-0.342, 1.906, -15.713], [-4.362, 2.484, -15.675], [-4.355, 5.235, -15.716], [-2.692, 0.534, -15.684], [-5.995, 0.523, -15.689], [-2.117, 3.315, -14.201], [-6.568, 3.3, -14.207], [-4.348, -0.355, -13.472], [-4.359, 4.289, -13.152], [-0.229, 4.72, -13.111], [-1.962, 0.964, -13.119], [-4.343, 5.083, -10.671], [-6.463, -3.703, -9.403], [-2.224, 3.824, -9.409], [-4.343, -0.041, -9.434], [-6.548, -1.216, -8.41], [-2.141, 6.311, -8.41], [-4.345, 2.544, -8.406], [-6.519, -1.255, -5.757], [-2.173, 6.273, -5.757], [-4.346, 2.509, -5.757], [-4.346, 0.0, -4.877], [0.0, 0.0, -4.877], [-2.173, 3.764, -4.877], [-4.346, 0.0, -2.212], [0.0, 0.0, -2.212], [-2.173, 3.764, -2.212], [-6.519, -1.255, -1.332], [-2.173, 6.273, -1.332], [-4.346, 2.509, -1.332], [-6.519, -1.255, 1.332], [-2.173, 6.273, 1.332], [-4.346, 2.509, 1.332], [-4.346, 0.0, 2.212], [0.0, 0.0, 2.212], [-2.173, 3.764, 2.212], [-4.346, 0.0, 4.877], [0.0, 0.0, 4.877], [-2.173, 3.764, 4.877], [-6.519, -1.255, 5.757], [-2.173, 6.273, 5.757], [-4.346, 2.509, 5.757], [-6.516, -1.242, 8.415], [-2.182, 6.263, 8.415], [-4.368, 2.522, 8.491], [-0.072, 0.041, 9.295], [-2.147, 3.745, 9.3], [-4.318, -0.014, 9.3], [-6.164, 3.56, 11.944], [-2.312, 4.366, 11.913], [-4.936, -0.18, 11.913], [-4.004, 2.312, 12.11], [-2.11, 1.22, 12.961], [-4.405, -2.45, 13.2], [-0.08, 5.041, 13.199], [-2.222, 3.242, 14.504], [-3.917, 0.306, 14.504], [-0.564, 0.326, 14.614], [-4.778, 2.76, 14.626], [-6.229, -0.996, 14.652], [-2.251, 5.895, 14.652], [-4.418, -2.463, 15.845], [-0.075, 5.06, 15.845], [-6.208, 3.585, 17.187], [-2.245, 4.227, 17.145], [-0.6, 2.244, 17.187], [-4.782, -0.168, 17.144], [-3.854, 2.226, 17.142], [-2.243, -0.601, 17.187], [-4.404, -2.454, 18.46], [-0.075, 5.043, 18.46], [-4.785, 2.764, 19.759], [-6.22, -1.012, 19.776], [-2.233, 5.893, 19.776], [-0.619, 0.358, 19.779], [-2.235, 3.19, 19.771], [-3.879, 0.342, 19.77], [-4.403, -2.465, 21.073], [-0.066, 5.048, 21.073], [-6.202, 3.581, 22.37], [-2.234, 4.215, 22.374], [-0.584, 2.24, 22.383], [-4.768, -0.173, 22.37], [-3.847, 2.221, 22.384], [-2.232, -0.611, 22.382], [-4.404, -2.471, 23.698], [-0.061, 5.048, 23.699], [-4.793, 2.767, 24.99], [-6.198, -1.004, 24.986], [-2.228, 5.872, 24.979], [-0.634, 0.367, 24.951], [-2.232, 3.167, 24.957], [-3.857, 0.351, 24.937]]}}], "notes_on_the_results": {"notes": ["in cell 1 the two interfaces together are rich in the semiconductor's anions, as the search could choose among a face's endings and add atoms; a real contact with fewer to draw on could have another barrier", "at electron barriers under 0.16 eV the Fermi level is inside r²SCAN's own conduction band, whose electrons may hold the barrier up", "a negative interface energy may mean that the two crystals gain by reacting, or may come from where a free chemical potential was put in its range. The barrier is that of the arrangements found, and another search could give a different one", "the search could add or remove atoms at the chemical potentials given, as if from a reservoir, and the interface energy includes what that gained; had the two crystals been their only source, with pure elements left over, the same cells would give 0.78 J/m², or less if those elements reacted in turn", "the calculated gap is 0.2 to 0.4 eV narrower than the measured one"]}, "run_times": ["structure search with the learned potential PET-MAD (96 atoms): 572 s on 16 vCPUs (Intel Xeon).", "r²SCAN relaxation in our DFT code (96 atoms): 120 s on 16 vCPUs (AMD EPYC).", "r²SCAN single point in our DFT code (96 atoms): 332 s on 16 vCPUs (AMD EPYC)."]}